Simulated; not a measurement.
{"formula": "CaIrB", "space_group": "Cmce", "property": "Mössbauer parameters", "of": {"nucleus": "193Ir"}, "method": {"name": "r²SCAN", "program": "dft", "known_error": "These runs use's own PAW data, which differ from the ground state's."}, "notes": ["Spin–orbit coupling is left out, which can move the gradients at and beside Ir. In our tests it moved some heavy elements' by next to nothing, and Bi's in Bi₂Se₃ by over half."], "structure": {"cell": {"a": 8.862, "b": 7.091, "c": 6.86}, "sites": [["Ca", "8d", 0.1904, 0, 0], ["Ir", "8f", 0, 0.1428, 0.3656], ["B", "8f", 0, 0.1463, 0.666]], "relaxed_in": "r²SCAN", "starting_structure": "a calculated one from the Alexandria database"}, "values": {"sites": {"Ir": {"isomer_shift_mm_per_s": 1.94, "quadrupole_splitting_mm_per_s": -9.03, "Vzz_1e21_V_per_m2": -58.0, "asymmetry": 0.23, "Vzz_axis": "towards a neighbouring B"}}}, "ground_state": {"method": "r²SCAN", "program": "dft", "energy_above_hull_meV_per_atom": 16, "magnetic_order": "none"}, "notes_on_the_results": {"notes": ["The parameters are for atoms at rest. Velocities are for the γ ray of 73 keV. The splitting has the sign of eQVzz, for the ground level's tabulated quadrupole moment Q of +751 mb (Stone, IAEA, INDC(NDS)-0833, 2021).", "By Löwdin's projections in the DFT code, Ir's d orbitals hold 8.00 electrons, and dxy + dx²−y² − (dxz + dyz)/2 − dz² is +0.32, with z along the axis of Vzz. These counts move charge from anions to cations, so they compare only between sites with like neighbours, and to about 0.03 electron. A positive imbalance makes Vzz more positive, but uneven p orbitals, which aren't counted, often outweigh it.", "The isomer shift is against Ir metal, from the density at the nucleus by a straight line that is fitted to the measured shifts of 7 sites. So few sites make the known error itself unsure, and five of them are complex ions, which we calculated in salts of our own choice."]}, "run_times": {"this_property": ["r²SCAN single point with electric field gradients (12 atoms, 1,008 k-points): 1.7 min on 4 vCPUs (Intel Xeon).", "r²SCAN single point with electric field gradients on a coarser k-mesh as a check (12 atoms, 392 k-points): 49 s on 4 vCPUs (Intel Xeon).", "r²SCAN single point (12 atoms, 392 k-points): 27 s on 4 vCPUs (AMD EPYC).", "Together these used 12 vCPU-minutes."]}}